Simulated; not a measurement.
{"formula": "La2Rh3PdIn2", "space_group": "P3m1", "property": "relaxed structure and formation energy", "method": {"name": "r²SCAN", "program": "dft", "known_error": "On alloys and other crystals with few anions or none in our tests, it missed measured formation enthalpies by 0.05 eV per atom and volumes by 1.5% on average. Its competing phases and elements may have used any of our builds. Put on one zero, their energies agreed within 0.13 meV per atom in nine of ten, but about one magnetic run in fifty ended in another state."}, "notes": ["A learned potential took the relaxation's first steps, and DFT finished it. No distortion of lower symmetry was looked for, except any that an order of spins or orbitals brings, so the crystal may be unstable against one.", "The hull is built from a list of measured and predicted phases of these elements, in the same method. Most of those were relaxed by a learned potential and then loosely by DFT, which in a few left the potential's cell as it was.", "In our tests the cohesive energies of 22 transition metals missed by 0.4 eV per atom on average, and a compound carries its elements' errors in proportion.", "The states at the Fermi level are averaged over about 0.1 eV.", "A label such as La1 counts that element's sites, in the structure's order.", "Our list of phases has no other structure of this formula, so none was compared."], "values": {"formation_energy_eV_per_atom": -0.708, "energy_above_hull_meV_per_atom": 58, "cohesive_energy_eV_per_atom": 4.84, "band_gap_eV": 0.0, "states_at_fermi_level_per_eV_per_atom": 0.55, "unenhanced_sommerfeld_coefficient_mJ_per_K2_per_mol_of_atoms": 1.29, "density_g_per_cm3": 9.0, "volume_Å3_per_atom": 21.28, "magnetic_order": "none", "dimensions_of_bonding": 3, "is_polar": true, "nearest_neighbours_Å": {"Rh–In": 2.71, "Pd–In": 2.76, "La–Rh": 2.97}, "neighbours": {"La1": "5 Rh (1 at 2.97, 3 at 3.07 and 1 at 3.08 Å), 3 Pd at 3.14 Å and 6 In (3 at 3.48 and 3 at 3.63 Å)", "La2": "7 Rh (1 at 3.00, 3 at 3.09 and 3 at 3.16 Å), 1 Pd at 3.12 Å and 6 In (3 at 3.50 and 3 at 3.52 Å)", "Rh1": "3 In at 2.74 Å, 4 La (1 at 2.97 and 3 at 3.09 Å) and 4 Rh (3 at 2.99 and 1 at 3.33 Å)", "Rh2": "3 In at 2.71 Å, 3 Pd at 2.98 Å, 4 La (1 at 3.08 and 3 at 3.16 Å) and 1 Rh at 3.33 Å", "Rh3": "3 In at 2.74 Å, 3 Rh at 2.99 Å, 4 La (1 at 3.00 and 3 at 3.07 Å) and 1 Pd at 3.26 Å", "Pd": "3 In at 2.76 Å, 4 Rh (3 at 2.98 and 1 at 3.26 Å) and 4 La (1 at 3.12 and 3 at 3.14 Å)", "In1": "6 Rh at 2.74 Å and 6 La (3 at 3.48 and 3 at 3.50 Å)", "In2": "3 Rh at 2.71 Å, 3 Pd at 2.76 Å and 6 La (3 at 3.52 and 3 at 3.63 Å) [distorted icosahedron]"}, "lowest_mixture_of_other_formulas": [{"formula": "La2Rh4In3", "space_group": "Cmce", "share_of_atoms": 0.594, "formation_energy_eV_per_atom": -0.739, "structure_is_from": "OQMD"}, {"formula": "La4Pd12In", "space_group": "Im-3m", "share_of_atoms": 0.177, "formation_energy_eV_per_atom": -0.834, "structure_is_from": "Alexandria"}, {"formula": "LaRhIn", "space_group": "Pnma", "share_of_atoms": 0.125, "formation_energy_eV_per_atom": -0.824, "structure_is_by_analogy": true}, {"formula": "LaRh2", "space_group": "Fd-3m", "share_of_atoms": 0.104, "formation_energy_eV_per_atom": -0.731, "structure_is_from": "the Materials Project"}], "energy_above_that_mixture_meV_per_atom": 58}, "structure": {"cell": {"a": 4.58, "c": 9.372}, "sites": [["La", "1a", 0, 0, 0], ["La", "1b", "1/3", "2/3", 0.4865], ["Rh", "1a", 0, 0, 0.3164], ["Rh", "1a", 0, 0, 0.6716], ["Rh", "1b", "1/3", "2/3", 0.1664], ["Pd", "1b", "1/3", "2/3", 0.819], ["In", "1c", "2/3", "1/3", 0.2414], ["In", "1c", "2/3", "1/3", 0.7349]], "relaxed_in": "r²SCAN", "before_relaxation": {"source": "a calculated one from the Open Quantum Materials Database", "space_group": "P3m1", "cell": {"a": 4.631, "c": 9.262}, "sites": [["La", "1a", 0, 0, 0], ["La", "1b", "1/3", "2/3", 0.4874], ["Rh", "1a", 0, 0, 0.3252], ["Rh", "1a", 0, 0, 0.6627], ["Rh", "1b", "1/3", "2/3", 0.1616], ["Pd", "1b", "1/3", "2/3", 0.8249], ["In", "1c", "2/3", "1/3", 0.242], ["In", "1c", "2/3", "1/3", 0.7358]]}}, "notes_on_the_results": {"notes": ["The formation energy is relative to double hcp La, fcc Rh, fcc Pd (ferromagnetic in r²SCAN, unlike the real metal; the moments lower that metal by about 10 meV per Pd atom) and tetragonal In.", "No lower state came from starting with parallel or opposed spins."]}, "run_times": {"relaxation_and_ground_state": ["The learned potential PET-MAD, first guess at the structure, which DFT may not use (8 atoms): 16 s on 4 vCPUs (AMD EPYC).", "r²SCAN single point, 10 runs (8 atoms): from 11 s (243 k-points, light settings) to 23 s (576 k-points) on 4 vCPUs (AMD EPYC), summing to 3.0 min.", "r²SCAN single point, 2 runs (16 atoms, 128 k-points, spin-polarised, light settings): 14 to 16 s each on 16 vCPUs (AMD EPYC).", "r²SCAN relaxation (8 atoms, 243 k-points, 7 steps): 32 s on 4 vCPUs (AMD EPYC).", "r²SCAN single point with band energies (8 atoms, 375 k-points, bands at 167 k-points): 14 s on 16 vCPUs (AMD EPYC).", "Together these used 27 vCPU-minutes."]}}